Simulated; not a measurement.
{"formula": "MgAgIn2", "space_group": "R-3m", "property": "plasma frequency and Fermi velocity", "method": {"name": "r²SCAN", "program": "The DFT code and BoltzTraP2 26.3.1", "known_error": "In our tests on 28 metals, its plasma frequencies missed the measured ones by 13% in the median and were mostly too high, most of all in the magnets Fe and FeSn, at 1.7 and 2.6 times the measured."}, "notes": ["BoltzTraP2 interpolated the bands from 595 irreducible k-points. The sums over the Fermi surface are at 300 K, without spin–orbit coupling. The plasma frequency is Drude's, unscreened. All electrons are taken to have one mean free path λ, which isn't calculated. Correlations that make electrons heavier are left out."], "caution": "The crystal's structure or ground state is in some doubt; see the notes after the results.", "structure": {"cell": {"a": 3.311, "c": 27.754}, "sites": [["Mg", "3a", 0, 0, 0], ["Ag", "3b", 0, 0, 0.5], ["In", "6c", 0, 0, 0.2463]], "relaxed_in": "r²SCAN", "starting_structure": "a calculated one from the Alexandria database"}, "values": {"plasma_frequency_eV": 6.94, "rms_fermi_velocity_1e5_m_per_s": 10.8, "resistivity_times_mean_free_path_1e-16_ohm_m2": 11.8, "lowest_plasma_frequency_eV": 5.57, "highest_plasma_frequency_eV": 7.53, "resistivity_times_mean_free_path_along_best_axis_1e-16_ohm_m2": 10.4, "resistivity_times_mean_free_path_along_worst_axis_1e-16_ohm_m2": 15.8}, "ground_state": {"method": "r²SCAN", "program": "dft", "energy_above_hull_meV_per_atom": 67, "magnetic_order": "none"}, "notes_on_the_results": {"notes": ["The plasma frequency is 7.53 eV in the ab plane and 5.57 along c, with a root mean square of 6.94. On their own k-mesh, these sums have 0.35 states per eV and atom at the Fermi level.", "The resistivity times λ is 10.4 × 10⁻¹⁶ Ω m² in the ab plane and 15.8 along c, with a harmonic mean of 11.8.", "The remaining notes are on the crystal's structure and ground state.", "Another structure of this formula, one from Alexandria in space group I4/mmm, lies 43 meV per atom below the crystal."]}, "run_times": {"this_property": ["r²SCAN single point with band energies, 5 runs (4 atoms, 675 k-points): from 11 s (bands at 88 k-points) to 20 s (bands at 320 k-points) on 4 vCPUs (Intel Xeon), summing to 86 s.", "BoltzTraP2, band interpolation and Boltzmann transport, 3 runs (4 atoms, 4 bands): from 8 s (264 irreducible k-points) to 13 s (595 irreducible k-points) on 4 vCPUs (AMD EPYC), summing to 32 s.", "Together these used 7.9 vCPU-minutes."]}}